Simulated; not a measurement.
{"formula": "Ca5LaMg4", "space_group": "P4/mmm", "property": "relaxed structure and formation energy", "method": {"name": "r²SCAN", "program": "dft", "known_error": "On alloys and other crystals with few anions or none in our tests, it missed measured formation enthalpies by 0.05 eV per atom and volumes by 1.5% on average. Its competing phases and elements may have used any of our builds. Put on one zero, their energies agreed within 0.13 meV per atom in nine of ten, but about one magnetic run in fifty ended in another state."}, "notes": ["A learned potential took the relaxation's first steps, and DFT finished it. No distortion of lower symmetry was looked for, except any that an order of spins or orbitals brings, so the crystal may be unstable against one.", "The hull is built from a list of measured and predicted phases of these elements, in the same method. Most of those were relaxed by a learned potential and then loosely by DFT, which in a few left the potential's cell as it was.", "The states at the Fermi level are averaged over about 0.1 eV.", "A label such as Ca1 counts that element's sites, in the structure's order.", "The formation energy is relative to fcc Ca, double hcp La and hcp Mg.", "Our list of phases has no other structure of this formula, so none was compared.", "r²SCAN can give a metal moments that are too large, or that the real one lacks, and can choose the wrong order."], "structure": {"cell": {"a": 3.965, "c": 21.253}, "sites": [["Ca", "1a", 0, 0, 0], ["Ca", "2g", 0, 0, 0.1873], ["Ca", "2g", 0, 0, 0.3746], ["La", "1d", 0.5, 0.5, 0.5], ["Mg", "2h", 0.5, 0.5, 0.0926], ["Mg", "2h", 0.5, 0.5, 0.2826]], "relaxed_in": "r²SCAN", "before_relaxation": {"source": "a calculated one from the Alexandria database", "space_group": "P4/mmm", "cell": {"a": 3.892, "c": 21.734}, "sites": [["Ca", "1a", 0, 0, 0], ["Ca", "2g", 0, 0, 0.1879], ["Ca", "2g", 0, 0, 0.376], ["La", "1d", 0.5, 0.5, 0.5], ["Mg", "2h", 0.5, 0.5, 0.0929], ["Mg", "2h", 0.5, 0.5, 0.2826]]}}, "values": {"formation_energy_eV_per_atom": -0.037, "energy_above_hull_meV_per_atom": 51, "cohesive_energy_eV_per_atom": 2.16, "band_gap_eV": 0.0, "states_at_fermi_level_per_eV_per_atom": 0.84, "unenhanced_sommerfeld_coefficient_mJ_per_K2_per_mol_of_atoms": 1.97, "density_g_per_cm3": 2.17, "volume_Å3_per_atom": 33.42, "magnetic_order": "antiferromagnetic", "kind_of_order_is_decided_in_this_method": true, "net_moment_μB_per_formula_unit": 0.0, "dimensions_of_bonding": 3, "is_polar": false, "nearest_neighbours_Å": {"Ca–Mg": 3.42, "Ca–La": 3.87}, "neighbours": {"Ca1": "8 Mg at 3.43 Å and 6 Ca (4 at 3.97 and 2 at 3.98 Å)", "Ca2": "8 Mg (4 at 3.45 and 4 at 3.46 Å) and 6 Ca (4 at 3.97 and 2 at 3.98 Å)", "Ca3": "4 Mg at 3.42 Å, 4 La at 3.87 Å and 5 Ca (4 at 3.97 and 1 at 3.98 Å)", "La": "8 Ca at 3.87 Å and 4 La at 3.97 Å [cuboctahedron]", "Mg1": "8 Ca (4 at 3.43 and 4 at 3.45 Å)", "Mg2": "8 Ca (4 at 3.42 and 4 at 3.46 Å)"}, "shortest_distances_of_other_pairs_Å": {"Mg–Mg": 3.94}, "lowest_mixture_of_other_formulas": [{"formula": "CaLaMg2", "space_group": "Fm-3m", "share_of_atoms": 0.4, "formation_energy_eV_per_atom": -0.12, "structure_is_from": "the Materials Project"}, {"formula": "CaMg2", "space_group": "P6_3/mmc", "share_of_atoms": 0.3, "formation_energy_eV_per_atom": -0.131, "structure_is_from": "the Materials Project"}, {"formula": "Ca", "share_of_atoms": 0.3}], "energy_above_that_mixture_meV_per_atom": 51}, "run_times": {"relaxation_and_ground_state": ["The learned potential PET-MAD, first guess at the structure, which DFT may not use (10 atoms): 9 s on 4 vCPUs (Intel Xeon).", "r²SCAN single point, 6 runs (10 atoms): from 11 s (98 k-points, spin-polarised, light settings) to 36 s (128 k-points, spin-polarised, light settings) on 4 vCPUs (AMD EPYC), summing to 2.5 min.", "r²SCAN single point, 8 runs (spin-polarised): from 11 s (20 atoms, 49 k-points, light settings) to 50 s (40 atoms, 32 k-points, light settings) on 16 vCPUs (AMD EPYC), summing to 3.0 min.", "r²SCAN relaxation (10 atoms, 128 k-points, spin-polarised, 6 steps): 29 s on 16 vCPUs (AMD EPYC).", "r²SCAN single point with band energies (20 atoms, 162 k-points, bands at 65 k-points, spin-polarised): 61 s on 16 vCPUs (AMD EPYC).", "Together these used 83 vCPU-minutes."]}}